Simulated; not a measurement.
{"formula": "K3CeNb2O8", "space_group": "P-3m1", "property": "magnetic ground state among collinear orders", "method": {"name": "r²SCAN+U (U = 1 eV on Ce)", "program": "dft", "known_error": "On oxides and halides of Ce and uranium we have tested it on only two measured magnets, which are too few to give its error."}, "notes": ["The moments are spins alone, and a site's is that within a sphere whose radius is about 0.4 of its atom's shortest bond.", "The electrons with a U may settle in several states, and this is the lowest that a search found in this cell. The moment on Ce is the spin alone, without the orbital moment, which opposes the spin and is usually larger.", "In our tests on UO₂, CeO₂ and CeF₃, the gap in r²SCAN+U was about 1 to 3 eV too narrow (against the measured gaps in Chen and Kaltsoyannis, J. Phys. Chem. C 126, 11426, 2022; Lukens et al., Chemical Science, 2023; and Itoh et al., Journal of Luminescence, 2009)."], "caution": "Some of these results are doubtful; see the notes after them.", "values": {"magnetic_order": "ferromagnetic", "kind_of_order_is_decided_in_this_method": false, "net_moment_μB_per_formula_unit": 1.0, "magnetisation_T": 0.045, "site_moments_μB": {"Ce": 0.94}}, "structure": {"cell": {"a": 6.234, "c": 7.705}, "sites": [["K", "1a", 0, 0, 0], ["K", "2d", "1/3", "2/3", 0.3352], ["Ce", "1b", 0, 0, 0.5], ["Nb", "2d", "1/3", "2/3", 0.7815], ["O", "2d", "1/3", "2/3", 0.0139], ["O", "6i", 0.173, 0.827, 0.6892]], "relaxed_in": "r²SCAN+U (U = 1 eV on Ce)", "starting_structure": "a calculated one, made by putting other elements into a structure from the Materials Project or the Crystallography Open Database and relaxing it with the learned potential PET-OMat"}, "ground_state": {"method": "r²SCAN+U", "program": "dft", "energy_above_hull_meV_per_atom": 44}, "notes_on_the_results": {"notes": ["The lowest orders that were compared lie within 1 meV per magnetic atom of each other, so in this method the crystal would order only below about 10 K, if at all, unless other pairs of spins couple more strongly.", "The magnetic order is undecided, since the lowest states are too close to rank with confidence. One of them has opposed spins and no net moment, and the values are for another.", "This is the lowest state found from five collinear starts. With the full k-points, and relaxed only where that promised a gain, the best other state, in which the share of Ce–Ce pairs that are opposed is 2/3 at 6.23 Å and all at 7.70 Å, lies within 0.1 meV per Ce of it."]}}